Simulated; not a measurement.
{"series": "Single H atoms in oxygen vacancies in amorphous Ga–Zn oxide (Ga:Zn = 1:1)", "what_changes": "the site, named by the metals about the O that was taken out", "about": "These values are gathered from the members' own records, and the series may have further members that aren't given here. A pair of members is compared in the methods that have both. The methods disagree on it if two put it in opposite orders, each by more than any stated margin, and it's otherwise too close to tell if one is within that margin. Signs are counted likewise. A percentage is null where the mean size is within the margin. Agreement between methods doesn't show that they're right.", "quantities": [{"quantity": "the level (+1/−1) from the conduction edge, in eV"}, {"quantity": "the level (+1/−1) from the conduction edge once each charge has made the most downhill of its lowest few hops, if any, in eV"}, {"quantity": "the formation energy at charge +1, in eV", "methods_and_checks": ["Plane-wave PAW DFT, in periodic amorphous cells of about 72 metal atoms that a learned potential quenched and r²SCAN relaxed. r²SCAN found the structures, and the hybrids are single points there. DD-PBE0 has 1/ε∞ of exact exchange, and HISS is a double range-separated hybrid. \"HSE06, relaxed\" is no single point, but has each structure converged again in HSE06. At each charge DFT relaxed starting structures about the site, and for a full shell that stayed there a learned potential proposed more. The lowest form at the site was taken, which needn't be the lowest in the cell. Where hops were searched, it then settled, step by step, into any lower minimum that it reaches with its electrons kept, either over less than 0.2 eV or, if that minimum is no hop away, by a way no higher than its lowest hop. Values are for the settled form unless they say otherwise. Only forms with the H on metal were searched, and a hydroxyl beside trapped electrons may lie lower. Further electrons count as the defect's if a metal within 4.2 Å of the H has a good share of them, so their trap may be a new bond beside it. Some starts at −1 moved metals or an O by 1 to 3 Å to make room for one, and how fast such a form arises is unknown. The learned potential followed up only the first round of those starts, and only where that gave a new or lower form. A formation energy has the Fermi level at the conduction edge, counts O from ½O₂ and H from ½H₂ at rest, and has Kumagai and Oba's correction for a charge's images. A level (q/q′) is the Fermi level at which those charges tie. Levels are counted from the same method's conduction edge in the perfect cell, with its atoms at rest, so a negative one is in the gap and a positive one in the band. A site that has no such form, as one that traps nothing, has no value. From each method's conduction edge, 29 levels lay on average 0.57 eV higher in r²SCAN than in the RPA with G₀W₀'s edge, and 0.40 higher in HSE06 (19 and 14% of G₀W₀'s gap). DD-PBE0's and HISS's differed from the RPA's by 2 and 5% of it (root mean squares), though their gaps are 17% wider. In a larger sample r²SCAN's offset from the RPA was about 60% greater in Ga₂O₃ than in In-rich films, and HSE06's 35% (from seven and eight levels), so both probably understate a fall in levels with Ga. Shallow forms may ionise in a larger cell, and are commonest in films with little Ga. We found no measured thermodynamic level or formation energy of this defect in an amorphous film, so those and their trends with composition are unchecked. In crystalline ZnO, r²SCAN makes H on an O site a shallow donor, as is observed. Five of hydrogen's harmonic wavenumbers in crystalline ZnO and In₂O₃ were 5.3% from measured ones in r²SCAN (root mean square, with the stretches' anharmonicity taken out), which just misses our bar of 5%. This defect's two were 8% low and 5% high. HSE06's gap of amorphous InGaZnO₄ is 21% under measured ones, and DD-PBE0's and HISS's are 8 to 9% over."], "members": [{"member": "cell 1, site 110 (GaZn3)", "r²SCAN": 3.54, "HSE06": 3.7, "DD-PBE0": 4.3, "HISS": 4.41, "HSE06, relaxed": 3.71}, {"member": "cell 1, site 138 (Ga2Zn2)", "r²SCAN": 3.85, "HSE06": 4.06, "DD-PBE0": 4.71, "HISS": 4.94, "HSE06, relaxed": 4.07}, {"member": "cell 1, site 151 (Ga2Zn2)", "r²SCAN": 3.76, "HSE06": 3.91, "DD-PBE0": 4.5, "HISS": 4.55, "HSE06, relaxed": 3.92}, {"member": "cell 2, site 102 (Ga3)", "r²SCAN": 3.9, "HSE06": 4.0, "DD-PBE0": 4.57, "HISS": 4.59, "HSE06, relaxed": 4.01}, {"member": "cell 2, site 115 (Ga2Zn)", "r²SCAN": 3.45, "HSE06": 3.52, "DD-PBE0": 4.06, "HISS": 4.07, "HSE06, relaxed": 3.53}, {"member": "cell 2, site 98 (Ga2Zn2)", "r²SCAN": 2.92, "HSE06": 3.04, "DD-PBE0": 3.61, "HISS": 3.61, "HSE06, relaxed": 3.06}, {"member": "cell 3, site 128 (GaZn3)", "r²SCAN": 3.86, "HSE06": 4.01, "DD-PBE0": 4.59, "HISS": 4.62, "HSE06, relaxed": 4.03}, {"member": "cell 3, site 78 (GaZn2)", "r²SCAN": 3.52, "HSE06": 3.69, "DD-PBE0": 4.27, "HISS": 4.3, "HSE06, relaxed": 3.7}, {"member": "cell 3, site 89 (GaZn3)", "r²SCAN": 3.56, "HSE06": 3.67, "DD-PBE0": 4.22, "HISS": 4.25, "HSE06, relaxed": 3.69}, {"member": "cell 4, site 106 (GaZn2)", "r²SCAN": 3.76, "HSE06": 3.94, "DD-PBE0": 4.52, "HISS": 4.62, "HSE06, relaxed": 3.96}, {"member": "cell 4, site 148 (Ga2Zn2)", "r²SCAN": 3.91, "HSE06": 4.08, "DD-PBE0": 4.68, "HISS": 4.73, "HSE06, relaxed": 4.09}, {"member": "cell 4, site 72 (Ga2Zn)", "r²SCAN": 3.98, "HSE06": 4.13, "DD-PBE0": 4.7, "HISS": 4.71, "HSE06, relaxed": 4.14}, {"member": "cell 5, site 101 (Ga2Zn)", "r²SCAN": 4.21, "HSE06": 4.4, "DD-PBE0": 5.01, "HISS": 5.12, "HSE06, relaxed": 4.41}, {"member": "cell 5, site 148 (Ga2Zn)", "r²SCAN": 3.7, "HSE06": 3.82, "DD-PBE0": 4.38, "HISS": 4.41, "HSE06, relaxed": 3.83}, {"member": "cell 5, site 79 (Ga3)", "r²SCAN": 4.19, "HSE06": 4.36, "DD-PBE0": 4.95, "HISS": 4.98, "HSE06, relaxed": 4.37}, {"member": "cell 6, site 107 (Ga2Zn)", "r²SCAN": 3.33, "HSE06": 3.46, "DD-PBE0": 4.05, "HISS": 4.06, "HSE06, relaxed": 3.48}, {"member": "cell 6, site 135 (GaZn3)", "r²SCAN": 4.22, "HSE06": 4.39, "DD-PBE0": 4.99, "HISS": 5.09, "HSE06, relaxed": 4.4}, {"member": "cell 6, site 89 (Ga2Zn)", "r²SCAN": 4.05, "HSE06": 4.25, "DD-PBE0": 4.81, "HISS": 4.81, "HSE06, relaxed": 4.26}, {"member": "cell 7, site 116 (Ga2Zn)", "r²SCAN": 4.38, "HSE06": 4.65, "DD-PBE0": 5.26, "HISS": 5.38, "HSE06, relaxed": 4.67}, {"member": "cell 7, site 82 (GaZn2)", "r²SCAN": 3.59, "HSE06": 3.75, "DD-PBE0": 4.34, "HISS": 4.36, "HSE06, relaxed": 3.77}, {"member": "cell 7, site 87 (GaZn2)", "r²SCAN": 3.48, "HSE06": 3.68, "DD-PBE0": 4.28, "HISS": 4.36, "HSE06, relaxed": 3.69}, {"member": "cell 8, site 138 (Ga2Zn)", "r²SCAN": 4.3, "HSE06": 4.44, "DD-PBE0": 4.99, "HISS": 5.0, "HSE06, relaxed": 4.45}, {"member": "cell 8, site 152 (Ga2Zn)", "r²SCAN": 3.47, "HSE06": 3.67, "DD-PBE0": 4.24, "HISS": 4.27, "HSE06, relaxed": 3.69}, {"member": "cell 8, site 98 (GaZn3)", "r²SCAN": 3.37, "HSE06": 3.49, "DD-PBE0": 4.05, "HISS": 4.1, "HSE06, relaxed": 3.5}], "agreement": {"margin": 0.05, "all methods": {"on_each_member's_sign": {"agree": 24, "disagree": 0}, "on_each_pair's_order": {"agree": 235, "disagree": 6, "too_close_to_tell": 35}}, "HSE06 against r²SCAN": {"on_each_member's_sign": {"agree": 24, "disagree": 0}, "on_each_pair's_order": {"agree": 247, "disagree": 0, "too_close_to_tell": 29}, "mean_difference": 0.159, "mean_absolute_difference_as_percent_of_the_mean_size": 4.2, "mean_absolute_difference_in_changes_between_members_as_percent_of_their_mean_size": 11.6}, "DD-PBE0 against r²SCAN": {"on_each_member's_sign": {"agree": 24, "disagree": 0}, "on_each_pair's_order": {"agree": 243, "disagree": 1, "too_close_to_tell": 32}, "mean_difference": 0.741, "mean_absolute_difference_as_percent_of_the_mean_size": 19.7, "mean_absolute_difference_in_changes_between_members_as_percent_of_their_mean_size": 16.7}, "HISS against r²SCAN": {"on_each_member's_sign": {"agree": 24, "disagree": 0}, "on_each_pair's_order": {"agree": 236, "disagree": 6, "too_close_to_tell": 34}, "mean_difference": 0.793, "mean_absolute_difference_as_percent_of_the_mean_size": 21.1, "mean_absolute_difference_in_changes_between_members_as_percent_of_their_mean_size": 28.4}, "HSE06, relaxed against r²SCAN": {"on_each_member's_sign": {"agree": 24, "disagree": 0}, "on_each_pair's_order": {"agree": 245, "disagree": 0, "too_close_to_tell": 31}, "mean_difference": 0.172, "mean_absolute_difference_as_percent_of_the_mean_size": 4.6, "mean_absolute_difference_in_changes_between_members_as_percent_of_their_mean_size": 11.7}}}, {"quantity": "the formation energy at charge −1, in eV", "methods_and_checks": ["Plane-wave PAW DFT, in periodic amorphous cells of about 72 metal atoms that a learned potential quenched and r²SCAN relaxed. r²SCAN found the structures, and the hybrids are single points there. DD-PBE0 has 1/ε∞ of exact exchange, and HISS is a double range-separated hybrid. \"HSE06, relaxed\" is no single point, but has each structure converged again in HSE06. At each charge DFT relaxed starting structures about the site, and for a full shell that stayed there a learned potential proposed more. The lowest form at the site was taken, which needn't be the lowest in the cell. Where hops were searched, it then settled, step by step, into any lower minimum that it reaches with its electrons kept, either over less than 0.2 eV or, if that minimum is no hop away, by a way no higher than its lowest hop. Values are for the settled form unless they say otherwise. Only forms with the H on metal were searched, and a hydroxyl beside trapped electrons may lie lower. Further electrons count as the defect's if a metal within 4.2 Å of the H has a good share of them, so their trap may be a new bond beside it. Some starts at −1 moved metals or an O by 1 to 3 Å to make room for one, and how fast such a form arises is unknown. The learned potential followed up only the first round of those starts, and only where that gave a new or lower form. A formation energy has the Fermi level at the conduction edge, counts O from ½O₂ and H from ½H₂ at rest, and has Kumagai and Oba's correction for a charge's images. A level (q/q′) is the Fermi level at which those charges tie. Levels are counted from the same method's conduction edge in the perfect cell, with its atoms at rest, so a negative one is in the gap and a positive one in the band. A site that has no such form, as one that traps nothing, has no value. From each method's conduction edge, 29 levels lay on average 0.57 eV higher in r²SCAN than in the RPA with G₀W₀'s edge, and 0.40 higher in HSE06 (19 and 14% of G₀W₀'s gap). DD-PBE0's and HISS's differed from the RPA's by 2 and 5% of it (root mean squares), though their gaps are 17% wider. In a larger sample r²SCAN's offset from the RPA was about 60% greater in Ga₂O₃ than in In-rich films, and HSE06's 35% (from seven and eight levels), so both probably understate a fall in levels with Ga. Shallow forms may ionise in a larger cell, and are commonest in films with little Ga. We found no measured thermodynamic level or formation energy of this defect in an amorphous film, so those and their trends with composition are unchecked. In crystalline ZnO, r²SCAN makes H on an O site a shallow donor, as is observed. Five of hydrogen's harmonic wavenumbers in crystalline ZnO and In₂O₃ were 5.3% from measured ones in r²SCAN (root mean square, with the stretches' anharmonicity taken out), which just misses our bar of 5%. This defect's two were 8% low and 5% high. HSE06's gap of amorphous InGaZnO₄ is 21% under measured ones, and DD-PBE0's and HISS's are 8 to 9% over."], "members": [{"member": "cell 1, site 110 (GaZn3)", "r²SCAN": 4.78, "HSE06": 4.46, "DD-PBE0": 4.09, "HISS": 4.66, "HSE06, relaxed": 4.44}, {"member": "cell 1, site 138 (Ga2Zn2)", "r²SCAN": 4.51, "HSE06": 4.12, "DD-PBE0": 3.69, "HISS": 4.08, "HSE06, relaxed": 4.11}, {"member": "cell 1, site 151 (Ga2Zn2)", "r²SCAN": 4.55, "HSE06": 4.19, "DD-PBE0": 3.79, "HISS": 4.24, "HSE06, relaxed": 4.17}, {"member": "cell 2, site 102 (Ga3)", "r²SCAN": 5.14, "HSE06": 4.78, "DD-PBE0": 4.42, "HISS": 4.96, "HSE06, relaxed": 4.76}, {"member": "cell 2, site 115 (Ga2Zn)", "r²SCAN": 4.34, "HSE06": 3.98, "DD-PBE0": 3.54, "HISS": 4.01, "HSE06, relaxed": 3.96}, {"member": "cell 2, site 98 (Ga2Zn2)", "r²SCAN": 4.66, "HSE06": 4.22, "DD-PBE0": 3.73, "HISS": 4.08, "HSE06, relaxed": 4.2}, {"member": "cell 3, site 128 (GaZn3)", "r²SCAN": 4.52, "HSE06": 4.27, "DD-PBE0": 3.93, "HISS": 4.51, "HSE06, relaxed": 4.24}, {"member": "cell 3, site 78 (GaZn2)", "note": "Its trapped form is shallow in r²SCAN.", "r²SCAN": 4.5, "HSE06": 4.16, "DD-PBE0": 3.74, "HISS": 4.19, "HSE06, relaxed": 4.1}, {"member": "cell 3, site 89 (GaZn3)", "r²SCAN": 4.15, "HSE06": 3.76, "DD-PBE0": 3.32, "HISS": 3.81, "HSE06, relaxed": 3.74}, {"member": "cell 4, site 106 (GaZn2)", "r²SCAN": 4.21, "HSE06": 3.91, "DD-PBE0": 3.45, "HISS": 3.85, "HSE06, relaxed": 3.88}, {"member": "cell 4, site 148 (Ga2Zn2)", "r²SCAN": 4.64, "HSE06": 4.26, "DD-PBE0": 3.84, "HISS": 4.24, "HSE06, relaxed": 4.23}, {"member": "cell 4, site 72 (Ga2Zn)", "r²SCAN": 3.86, "HSE06": 3.48, "DD-PBE0": 3.06, "HISS": 3.51, "HSE06, relaxed": 3.45}, {"member": "cell 5, site 101 (Ga2Zn)", "r²SCAN": 4.28, "HSE06": 3.9, "DD-PBE0": 3.46, "HISS": 3.85, "HSE06, relaxed": 3.88}, {"member": "cell 5, site 148 (Ga2Zn)", "r²SCAN": 4.13, "HSE06": 3.76, "DD-PBE0": 3.31, "HISS": 3.67, "HSE06, relaxed": 3.73}, {"member": "cell 5, site 79 (Ga3)", "r²SCAN": 5.04, "HSE06": 4.64, "DD-PBE0": 4.2, "HISS": 4.6, "HSE06, relaxed": 4.61}, {"member": "cell 6, site 107 (Ga2Zn)", "r²SCAN": 4.08, "HSE06": 3.69, "DD-PBE0": 3.24, "HISS": 3.53, "HSE06, relaxed": 3.67}, {"member": "cell 6, site 135 (GaZn3)", "r²SCAN": 4.97, "HSE06": 4.64, "DD-PBE0": 4.24, "HISS": 4.7, "HSE06, relaxed": 4.62}, {"member": "cell 6, site 89 (Ga2Zn)", "r²SCAN": 4.25, "HSE06": 3.92, "DD-PBE0": 3.52, "HISS": 3.99, "HSE06, relaxed": 3.89}, {"member": "cell 7, site 116 (Ga2Zn)", "r²SCAN": 5.04, "HSE06": 4.71, "DD-PBE0": 4.3, "HISS": 4.74, "HSE06, relaxed": 4.69}, {"member": "cell 7, site 82 (GaZn2)", "r²SCAN": 4.19, "HSE06": 3.81, "DD-PBE0": 3.37, "HISS": 3.83, "HSE06, relaxed": 3.78}, {"member": "cell 7, site 87 (GaZn2)", "r²SCAN": 4.19, "HSE06": 3.88, "DD-PBE0": 3.47, "HISS": 3.9, "HSE06, relaxed": 3.85}, {"member": "cell 8, site 138 (Ga2Zn)", "r²SCAN": 4.62, "HSE06": 4.23, "DD-PBE0": 3.78, "HISS": 4.21, "HSE06, relaxed": 4.21}, {"member": "cell 8, site 152 (Ga2Zn)", "r²SCAN": 4.71, "HSE06": 4.4, "DD-PBE0": 3.97, "HISS": 4.42, "HSE06, relaxed": 4.37}, {"member": "cell 8, site 98 (GaZn3)", "r²SCAN": 5.17, "HSE06": 4.76, "DD-PBE0": 4.3, "HISS": 4.7}], "agreement": {"margin": 0.05, "all methods": {"on_each_member's_sign": {"agree": 24, "disagree": 0}, "on_each_pair's_order": {"agree": 228, "disagree": 8, "too_close_to_tell": 40}}, "HSE06 against r²SCAN": {"on_each_member's_sign": {"agree": 24, "disagree": 0}, "on_each_pair's_order": {"agree": 244, "disagree": 0, "too_close_to_tell": 32}, "mean_difference": -0.358, "mean_absolute_difference_as_percent_of_the_mean_size": 7.9, "mean_absolute_difference_in_changes_between_members_as_percent_of_their_mean_size": 11.2}, "DD-PBE0 against r²SCAN": {"on_each_member's_sign": {"agree": 24, "disagree": 0}, "on_each_pair's_order": {"agree": 239, "disagree": 4, "too_close_to_tell": 33}, "mean_difference": -0.782, "mean_absolute_difference_as_percent_of_the_mean_size": 17.3, "mean_absolute_difference_in_changes_between_members_as_percent_of_their_mean_size": 18.1}, "HISS against r²SCAN": {"on_each_member's_sign": {"agree": 24, "disagree": 0}, "on_each_pair's_order": {"agree": 230, "disagree": 8, "too_close_to_tell": 38}, "mean_difference": -0.344, "mean_absolute_difference_as_percent_of_the_mean_size": 7.6, "mean_absolute_difference_in_changes_between_members_as_percent_of_their_mean_size": 33.1}, "HSE06, relaxed against r²SCAN": {"on_each_member's_sign": {"agree": 23, "disagree": 0}, "on_each_pair's_order": {"agree": 223, "disagree": 0, "too_close_to_tell": 30}, "mean_difference": -0.382, "mean_absolute_difference_as_percent_of_the_mean_size": 8.5, "mean_absolute_difference_in_changes_between_members_as_percent_of_their_mean_size": 11.1}}}, {"quantity": "the energy of filling the same site's vacancy from H₂, from charge 0 to +1, for each H and with electrons at the conduction edge, in eV"}, {"quantity": "the energy of filling the same site's vacancy from H₂, from charge +2 to +1, for each H and with electrons at the conduction edge, in eV"}, {"quantity": "the barrier of the lowest hop found at charge +1 (from H on metal to a hydroxyl), in eV", "methods_and_checks": ["Plane-wave PAW DFT, in periodic amorphous cells of about 72 metal atoms that a learned potential quenched and r²SCAN relaxed. r²SCAN found the structures, and the hybrids are single points there. DD-PBE0 has 1/ε∞ of exact exchange, and HISS is a double range-separated hybrid. \"HSE06, relaxed\" is no single point, but has each structure converged again in HSE06. At each charge DFT relaxed starting structures about the site, and for a full shell that stayed there a learned potential proposed more. The lowest form at the site was taken, which needn't be the lowest in the cell. Where hops were searched, it then settled, step by step, into any lower minimum that it reaches with its electrons kept, either over less than 0.2 eV or, if that minimum is no hop away, by a way no higher than its lowest hop. Values are for the settled form unless they say otherwise. Only forms with the H on metal were searched, and a hydroxyl beside trapped electrons may lie lower. Further electrons count as the defect's if a metal within 4.2 Å of the H has a good share of them, so their trap may be a new bond beside it. Some starts at −1 moved metals or an O by 1 to 3 Å to make room for one, and how fast such a form arises is unknown. The learned potential followed up only the first round of those starts, and only where that gave a new or lower form. A hop moves an O or H by over 1.5 Å to another site, or changes what an H is bonded to. It keeps any trapped electrons at every minimum and saddle on its way, and in r²SCAN has a barrier back of at least 0.15 eV. Its barrier is r²SCAN's highest saddle over the start, with no zero-point energy or correction for images. Where it has several, those within 0.1 eV of that one were tested too, and some lower ones, as where its prefactor is large. Its rate adds the waiting time over any of them that lengthens the wait by a quarter or more in some method. An untested one may still be the slowest. A rate is along that one way, and counts no time in any minimum but the start. A hop's end may fall further. A single hop may be undone, so these aren't the activation energies of diffusion. A hop is a site's lowest of its sort in r²SCAN, even where the defect would sooner ionise. A site has no value where none of that sort was converged, and may have none where its search suggests a lower one, so those that have one needn't be typical. Nor has it one in a method in which the hop is shallow, with a filled level at its start or a counted saddle over the conduction edge or within 0.3 eV of it. Against the RPA at the same structures, 36 barriers of defects with H were on average 12% lower in r²SCAN, and 7 to 8% in HSE06 and DD-PBE0, while HISS's scattered by 12%. For 24 of bare vacancies, the root mean square difference was 5% in HSE06 and DD-PBE0, 10% in r²SCAN and 14% in HISS. Converged again in cells eight times as large, in r²SCAN at the lower cutoff, 61 barriers moved by 0.10 eV (root mean square; 12% of their mean), and most where the defect rearranges the film widely. Nine more had saddles whose filled level lay over r²SCAN's conduction edge or within 0.3 eV of it, and at least four of those ionised. Even with their electrons kept at the defect, the nine fell by 25% on average (17% in HSE06 at those structures), and two by over 75%. We found no measured barrier or rate that is known to be this defect's, so these values are unchecked. Models of films' anneals and transistors' drift that were built on like calculations have missed their tests against measurements."], "members": [{"member": "cell 1, site 110 (GaZn3)", "r²SCAN": 1.63, "HSE06": 1.75, "DD-PBE0": 1.87, "HISS": 2.09, "HSE06, relaxed": 1.74}, {"member": "cell 1, site 138 (Ga2Zn2)", "r²SCAN": 1.49, "HSE06": 1.53, "DD-PBE0": 1.56, "HISS": 1.66, "HSE06, relaxed": 1.54}, {"member": "cell 1, site 151 (Ga2Zn2)", "r²SCAN": 1.73, "HSE06": 1.82, "DD-PBE0": 1.92, "HISS": 2.1, "HSE06, relaxed": 1.82}, {"member": "cell 2, site 102 (Ga3)", "r²SCAN": 1.26, "HSE06": 1.35, "DD-PBE0": 1.47, "HISS": 1.67, "HSE06, relaxed": 1.35}, {"member": "cell 2, site 115 (Ga2Zn)", "r²SCAN": 1.14, "HSE06": 1.27, "DD-PBE0": 1.4, "HISS": 1.6, "HSE06, relaxed": 1.27}, {"member": "cell 2, site 98 (Ga2Zn2)", "r²SCAN": 1.75, "HSE06": 1.89, "DD-PBE0": 2.0, "HISS": 2.24, "HSE06, relaxed": 1.89}, {"member": "cell 3, site 128 (GaZn3)", "r²SCAN": 1.52, "HSE06": 1.62, "DD-PBE0": 1.72, "HISS": 1.93, "HSE06, relaxed": 1.62}, {"member": "cell 3, site 78 (GaZn2)", "r²SCAN": 1.27, "HSE06": 1.34, "DD-PBE0": 1.43, "HISS": 1.59, "HSE06, relaxed": 1.34}, {"member": "cell 3, site 89 (GaZn3)", "r²SCAN": 1.2, "HSE06": 1.24, "DD-PBE0": 1.31, "HISS": 1.49, "HSE06, relaxed": 1.24}, {"member": "cell 4, site 106 (GaZn2)", "r²SCAN": 1.48, "HSE06": 1.54, "DD-PBE0": 1.63, "HISS": 1.78, "HSE06, relaxed": 1.54}, {"member": "cell 4, site 148 (Ga2Zn2)", "r²SCAN": 1.22, "HSE06": 1.3, "DD-PBE0": 1.37, "HISS": 1.51, "HSE06, relaxed": 1.3}, {"member": "cell 4, site 72 (Ga2Zn)", "r²SCAN": 1.45, "HSE06": 1.5, "DD-PBE0": 1.58, "HISS": 1.75, "HSE06, relaxed": 1.51}, {"member": "cell 5, site 101 (Ga2Zn)", "r²SCAN": 1.27, "HSE06": 1.33, "DD-PBE0": 1.41, "HISS": 1.55, "HSE06, relaxed": 1.33}, {"member": "cell 5, site 148 (Ga2Zn)", "r²SCAN": 1.31, "HSE06": 1.37, "DD-PBE0": 1.44, "HISS": 1.58, "HSE06, relaxed": 1.37}, {"member": "cell 5, site 79 (Ga3)", "r²SCAN": 1.66, "HSE06": 1.76, "DD-PBE0": 1.85, "HISS": 2.0, "HSE06, relaxed": 1.76}, {"member": "cell 6, site 107 (Ga2Zn)", "r²SCAN": 1.0, "HSE06": 1.05, "DD-PBE0": 1.12, "HISS": 1.26, "HSE06, relaxed": 1.05}, {"member": "cell 6, site 135 (GaZn3)", "r²SCAN": 1.21, "HSE06": 1.36, "DD-PBE0": 1.48, "HISS": 1.65, "HSE06, relaxed": 1.36}, {"member": "cell 6, site 89 (Ga2Zn)", "r²SCAN": 1.3, "HSE06": 1.36, "DD-PBE0": 1.46, "HISS": 1.64, "HSE06, relaxed": 1.36}, {"member": "cell 7, site 116 (Ga2Zn)", "r²SCAN": 2.05, "HSE06": 2.1, "DD-PBE0": 2.22, "HISS": 2.42, "HSE06, relaxed": 2.1}, {"member": "cell 7, site 82 (GaZn2)", "r²SCAN": 1.53, "HSE06": 1.6, "DD-PBE0": 1.66, "HISS": 1.8, "HSE06, relaxed": 1.6}, {"member": "cell 7, site 87 (GaZn2)", "r²SCAN": 0.93, "HSE06": 0.93, "DD-PBE0": 0.97, "HISS": 1.06, "HSE06, relaxed": 0.93}, {"member": "cell 8, site 138 (Ga2Zn)", "r²SCAN": 1.44, "HSE06": 1.53, "DD-PBE0": 1.62, "HISS": 1.87, "HSE06, relaxed": 1.52}, {"member": "cell 8, site 152 (Ga2Zn)", "r²SCAN": 1.13, "HSE06": 1.18, "DD-PBE0": 1.28, "HISS": 1.49, "HSE06, relaxed": 1.17}, {"member": "cell 8, site 98 (GaZn3)", "r²SCAN": 1.37, "HSE06": 1.43, "DD-PBE0": 1.52, "HISS": 1.73, "HSE06, relaxed": 1.43}], "agreement": {"margin": 0.05, "all methods": {"on_each_member's_sign": {"agree": 24, "disagree": 0}, "on_each_pair's_order": {"agree": 221, "disagree": 7, "too_close_to_tell": 48}}, "HSE06 against r²SCAN": {"on_each_member's_sign": {"agree": 24, "disagree": 0}, "on_each_pair's_order": {"agree": 239, "disagree": 0, "too_close_to_tell": 37}, "mean_difference": 0.0754, "mean_absolute_difference_as_percent_of_the_mean_size": 5.4, "mean_absolute_difference_in_changes_between_members_as_percent_of_their_mean_size": 13.5}, "DD-PBE0 against r²SCAN": {"on_each_member's_sign": {"agree": 24, "disagree": 0}, "on_each_pair's_order": {"agree": 230, "disagree": 2, "too_close_to_tell": 44}, "mean_difference": 0.165, "mean_absolute_difference_as_percent_of_the_mean_size": 11.8, "mean_absolute_difference_in_changes_between_members_as_percent_of_their_mean_size": 21.8}, "HISS against r²SCAN": {"on_each_member's_sign": {"agree": 24, "disagree": 0}, "on_each_pair's_order": {"agree": 223, "disagree": 7, "too_close_to_tell": 46}, "mean_difference": 0.338, "mean_absolute_difference_as_percent_of_the_mean_size": 24.4, "mean_absolute_difference_in_changes_between_members_as_percent_of_their_mean_size": 34.9}, "HSE06, relaxed against r²SCAN": {"on_each_member's_sign": {"agree": 24, "disagree": 0}, "on_each_pair's_order": {"agree": 239, "disagree": 0, "too_close_to_tell": 37}, "mean_difference": 0.075, "mean_absolute_difference_as_percent_of_the_mean_size": 5.4, "mean_absolute_difference_in_changes_between_members_as_percent_of_their_mean_size": 13.1}}}, {"quantity": "the barrier of the lowest hop found at charge +1 (H moves among the metals), in eV", "methods_and_checks": ["Plane-wave PAW DFT, in periodic amorphous cells of about 72 metal atoms that a learned potential quenched and r²SCAN relaxed. r²SCAN found the structures, and the hybrids are single points there. DD-PBE0 has 1/ε∞ of exact exchange, and HISS is a double range-separated hybrid. \"HSE06, relaxed\" is no single point, but has each structure converged again in HSE06. At each charge DFT relaxed starting structures about the site, and for a full shell that stayed there a learned potential proposed more. The lowest form at the site was taken, which needn't be the lowest in the cell. Where hops were searched, it then settled, step by step, into any lower minimum that it reaches with its electrons kept, either over less than 0.2 eV or, if that minimum is no hop away, by a way no higher than its lowest hop. Values are for the settled form unless they say otherwise. Only forms with the H on metal were searched, and a hydroxyl beside trapped electrons may lie lower. Further electrons count as the defect's if a metal within 4.2 Å of the H has a good share of them, so their trap may be a new bond beside it. Some starts at −1 moved metals or an O by 1 to 3 Å to make room for one, and how fast such a form arises is unknown. The learned potential followed up only the first round of those starts, and only where that gave a new or lower form. A hop moves an O or H by over 1.5 Å to another site, or changes what an H is bonded to. It keeps any trapped electrons at every minimum and saddle on its way, and in r²SCAN has a barrier back of at least 0.15 eV. Its barrier is r²SCAN's highest saddle over the start, with no zero-point energy or correction for images. Where it has several, those within 0.1 eV of that one were tested too, and some lower ones, as where its prefactor is large. Its rate adds the waiting time over any of them that lengthens the wait by a quarter or more in some method. An untested one may still be the slowest. A rate is along that one way, and counts no time in any minimum but the start. A hop's end may fall further. A single hop may be undone, so these aren't the activation energies of diffusion. A hop is a site's lowest of its sort in r²SCAN, even where the defect would sooner ionise. A site has no value where none of that sort was converged, and may have none where its search suggests a lower one, so those that have one needn't be typical. Nor has it one in a method in which the hop is shallow, with a filled level at its start or a counted saddle over the conduction edge or within 0.3 eV of it. Against the RPA at the same structures, 36 barriers of defects with H were on average 12% lower in r²SCAN, and 7 to 8% in HSE06 and DD-PBE0, while HISS's scattered by 12%. For 24 of bare vacancies, the root mean square difference was 5% in HSE06 and DD-PBE0, 10% in r²SCAN and 14% in HISS. Converged again in cells eight times as large, in r²SCAN at the lower cutoff, 61 barriers moved by 0.10 eV (root mean square; 12% of their mean), and most where the defect rearranges the film widely. Nine more had saddles whose filled level lay over r²SCAN's conduction edge or within 0.3 eV of it, and at least four of those ionised. Even with their electrons kept at the defect, the nine fell by 25% on average (17% in HSE06 at those structures), and two by over 75%. We found no measured barrier or rate that is known to be this defect's, so these values are unchecked. Models of films' anneals and transistors' drift that were built on like calculations have missed their tests against measurements."], "members": [{"member": "cell 1, site 110 (GaZn3)", "r²SCAN": 1.93, "HSE06": 2.0, "DD-PBE0": 2.05, "HISS": 2.16, "HSE06, relaxed": 2.0}, {"member": "cell 1, site 138 (Ga2Zn2)", "r²SCAN": 1.55, "HSE06": 1.61, "DD-PBE0": 1.59, "HISS": 1.64, "HSE06, relaxed": 1.61}, {"member": "cell 1, site 151 (Ga2Zn2)", "r²SCAN": 2.57, "HSE06": 2.7, "DD-PBE0": 2.75, "HISS": 2.87, "HSE06, relaxed": 2.7}, {"member": "cell 2, site 102 (Ga3)", "r²SCAN": 2.87, "HSE06": 2.97, "DD-PBE0": 3.08, "HISS": 3.43, "HSE06, relaxed": 2.97}, {"member": "cell 2, site 115 (Ga2Zn)", "r²SCAN": 1.6, "HSE06": 1.67, "DD-PBE0": 1.7, "HISS": 1.81, "HSE06, relaxed": 1.67}, {"member": "cell 2, site 98 (Ga2Zn2)", "r²SCAN": 1.28, "HSE06": 1.32, "DD-PBE0": 1.35, "HISS": 1.49, "HSE06, relaxed": 1.32}, {"member": "cell 3, site 128 (GaZn3)", "r²SCAN": 0.39, "HSE06": 0.35, "DD-PBE0": 0.34, "HISS": 0.34, "HSE06, relaxed": 0.35}, {"member": "cell 3, site 78 (GaZn2)", "r²SCAN": 1.68, "HSE06": 1.69, "DD-PBE0": 1.66, "HISS": 1.75, "HSE06, relaxed": 1.69}, {"member": "cell 3, site 89 (GaZn3)", "r²SCAN": 1.26, "HSE06": 1.33, "DD-PBE0": 1.39, "HISS": 1.57, "HSE06, relaxed": 1.33}, {"member": "cell 4, site 106 (GaZn2)", "r²SCAN": 2.31, "HSE06": 2.4, "DD-PBE0": 2.41, "HISS": 2.51, "HSE06, relaxed": 2.4}, {"member": "cell 4, site 148 (Ga2Zn2)", "r²SCAN": 1.56, "HSE06": 1.58, "DD-PBE0": 1.59, "HISS": 1.6, "HSE06, relaxed": 1.58}, {"member": "cell 4, site 72 (Ga2Zn)", "r²SCAN": 2.63, "HSE06": 2.67, "DD-PBE0": 2.69, "HISS": 2.74, "HSE06, relaxed": 2.67}, {"member": "cell 5, site 148 (Ga2Zn)", "r²SCAN": 2.54, "HSE06": 2.7, "DD-PBE0": 2.75, "HISS": 2.92, "HSE06, relaxed": 2.69}, {"member": "cell 5, site 79 (Ga3)", "r²SCAN": 0.95, "HSE06": 0.96, "DD-PBE0": 0.95, "HISS": 0.96, "HSE06, relaxed": 0.96}, {"member": "cell 6, site 107 (Ga2Zn)", "r²SCAN": 2.15, "HSE06": 2.25, "DD-PBE0": 2.29, "HISS": 2.48, "HSE06, relaxed": 2.25}, {"member": "cell 6, site 135 (GaZn3)", "r²SCAN": 2.22, "HSE06": 2.27, "DD-PBE0": 2.28, "HISS": 2.3, "HSE06, relaxed": 2.28}, {"member": "cell 7, site 116 (Ga2Zn)", "r²SCAN": 2.48, "HSE06": 2.57, "DD-PBE0": 2.61, "HISS": 2.77, "HSE06, relaxed": 2.57}, {"member": "cell 7, site 82 (GaZn2)", "r²SCAN": 0.41, "HSE06": 0.39, "DD-PBE0": 0.36, "HISS": 0.3, "HSE06, relaxed": 0.39}, {"member": "cell 7, site 87 (GaZn2)", "r²SCAN": 2.39, "HSE06": 2.4, "DD-PBE0": 2.41, "HISS": 2.48, "HSE06, relaxed": 2.4}, {"member": "cell 8, site 138 (Ga2Zn)", "r²SCAN": 2.89, "HSE06": 3.05, "DD-PBE0": 3.13, "HISS": 3.34, "HSE06, relaxed": 3.06}, {"member": "cell 8, site 152 (Ga2Zn)", "r²SCAN": 2.58, "HSE06": 2.63, "DD-PBE0": 2.69, "HISS": 2.89, "HSE06, relaxed": 2.63}, {"member": "cell 8, site 98 (GaZn3)", "r²SCAN": 0.75, "HSE06": 0.74, "DD-PBE0": 0.73, "HISS": 0.72, "HSE06, relaxed": 0.74}], "agreement": {"margin": 0.05, "all methods": {"on_each_member's_sign": {"agree": 22, "disagree": 0}, "on_each_pair's_order": {"agree": 212, "disagree": 5, "too_close_to_tell": 14}}, "HSE06 against r²SCAN": {"on_each_member's_sign": {"agree": 22, "disagree": 0}, "on_each_pair's_order": {"agree": 216, "disagree": 0, "too_close_to_tell": 15}, "mean_difference": 0.0573, "mean_absolute_difference_as_percent_of_the_mean_size": 3.4, "mean_absolute_difference_in_changes_between_members_as_percent_of_their_mean_size": 7.0}, "DD-PBE0 against r²SCAN": {"on_each_member's_sign": {"agree": 22, "disagree": 0}, "on_each_pair's_order": {"agree": 216, "disagree": 2, "too_close_to_tell": 13}, "mean_difference": 0.0823, "mean_absolute_difference_as_percent_of_the_mean_size": 5.1, "mean_absolute_difference_in_changes_between_members_as_percent_of_their_mean_size": 11.1}, "HISS against r²SCAN": {"on_each_member's_sign": {"agree": 22, "disagree": 0}, "on_each_pair's_order": {"agree": 212, "disagree": 4, "too_close_to_tell": 15}, "mean_difference": 0.185, "mean_absolute_difference_as_percent_of_the_mean_size": 10.9, "mean_absolute_difference_in_changes_between_members_as_percent_of_their_mean_size": 22.3}, "HSE06, relaxed against r²SCAN": {"on_each_member's_sign": {"agree": 22, "disagree": 0}, "on_each_pair's_order": {"agree": 216, "disagree": 0, "too_close_to_tell": 15}, "mean_difference": 0.0577, "mean_absolute_difference_as_percent_of_the_mean_size": 3.4, "mean_absolute_difference_in_changes_between_members_as_percent_of_their_mean_size": 7.0}}}]}